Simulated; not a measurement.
{"formula": "PtSe2", "space_group": "P-3m1", "property": "relaxed structure and ground state", "method": {"name": "MS2", "program": "VASP 6.6.1", "in_general": "The crystal is relaxed with density functional theory in VASP, a plane-wave PAW code, using MS2, a meta-GGA functional, with spin. DFT starts from a learned potential's guess (PET-MAD or PET-OMat) where that lies near the starting structure, and from the starting structure too where the guess goes far. A few collinear magnetic orders are tried wherever a moment survives, and the relaxation keeps the starting symmetry unless such an order lowers it. All this is at 0 K, for perfectly ordered crystals, without zero-point energy, spin–orbit coupling, a Hubbard U or long-range dispersion forces. VASP gives the energies, forces and stresses, and our own optimiser moves the atoms and the cell, with the stress corrected for the finite cutoff. In our tests, runs on one structure settled in states up to 0.17 eV per atom apart, and volumes were up to 8% too small."}, "structure": {"cell": {"a": 3.698, "c": 5.974}, "sites": [["Pt", "1a", 0, 0, 0], ["Se", "2d", "1/3", "2/3", 0.2173]], "relaxed_in": "MS2", "starting_structure": "a measured one from the Crystallography Open Database", "before_relaxation": {"space_group": "P-3m1", "cell": {"a": 3.731, "c": 5.072}, "sites": [["Pt", "1a", 0, 0, 0], ["Se", "2d", "1/3", "2/3", 0.25]]}}, "values": {"volume_Å3_per_atom": 23.58, "density_g_per_cm3": 8.29, "formation_energy_eV_per_atom": -0.383, "band_gap_eV": 0.75, "least_direct_gap_eV": 1.02, "magnetic_order": "none"}, "measured": ["Measured at an unlisted temperature: a = 3.731 Å and c = 5.072 Å (Zeitschrift für Physikalische Chemie, Abteilung B: Chemie der Elementarprozesse, Aufbau der Materie 2, 349, 1929; COD 1539198). Cells that old were often given in kX units, and so may be 0.2% too short. The relaxed volume is 15.7% larger. In the measured cell, the relaxed fractional coordinates put every atom within 0.17 Å of its measured place."], "notes_on_the_results": {"notes": ["Relaxed PtSe₂: space group P-3m1, 3 atoms in the primitive cell, 23.58 Å³ per atom, 8.29 g/cm³", "Neighbours: Pt has 6 Se at 2.50 Å [PtSe₆ octahedron, angles 85 to 95°]. Se has 3 Pt at 2.50 Å. The shortest Pt–Pt distance is 3.70 Å.", "The strongest bonds, judged by their lengths, form layers, and the shortest contact between those is Se–Se at 4.00 Å.", "Formation energy: −0.383 eV per atom, from fcc Pt (space group Fm-3m) and trigonal Se (space group P3_121).", "Magnetism: no moments survive from a start with parallel spins.", "Band gap (MS2): 0.75 eV, indirect, from a point near k = (0, 0.14, 0.08) to a point near k = (0, 0.26, 0.32). The least direct gap is 1.02 eV, at a point near k = (0, 0.24, 0.26). Here k is in the reciprocal axes of the conventional cell."]}, "run_times": {"this_calculation": ["VASP, MS2 single point, 2 runs (3 atoms): 26 s (100 k-points, spin-polarised, light settings) and 31 s (384 k-points) on 4 vCPUs (AMD EPYC).", "The learned potential PET-OMat, finite-difference Hessian to precondition DFT's relaxation, 3 runs (3 atoms): 7 to 9 s each on 4 vCPUs (AMD EPYC), summing to 25 s.", "VASP, MS2 relaxation, 3 runs (3 atoms): from 60 s (196 k-points, 3 steps) to 2.4 min (144 k-points, 7 steps) on 4 vCPUs (AMD EPYC), summing to 4.7 min.", "VASP, MS2 single point with band energies (3 atoms, 320 k-points, bands at 263 k-points): 2.1 min on 4 vCPUs (AMD EPYC).", "Together these used 33 vCPU-minutes."]}}